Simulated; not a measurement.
{"reaction": "Mg(dmae)2 → Mg(dmae) + dmae", "what": "Loss of dmae from bis(2-dimethylaminoethoxo)magnesium as a radical, in the gas", "ligands": {"dmae": "2-dimethylaminoethoxo"}, "about": "Each species is calculated as one uncharged molecule in vacuum, in its lowest form found, whatever its form in a real solid, liquid or vapour. Molecules are chosen to fill series, and some have never been made.", "series": ["Loss of dmae from M(dmae)2 as a radical, in the gas", "Loss of X from MgX2 as a radical, in the gas"], "method": {"program": "The DFT code, in Gaussian basis sets, with all electrons and scalar relativity (X2C).", "structures": "Shapes, conformers and spins were searched with the learned potential OrbMol-v2. The lowest few of each spin were then relaxed in PBE0-D3(BJ), which also gave the harmonic vibrations. That used x2c-TZVPPall on C and H, and the energies' basis on other atoms.", "energies": "Single points on those structures, each with a search for lower electronic states, in x2c-TZVPPall (quadruple zeta from K on) with added diffuse functions, and with no counterpoise correction. Open shells are unrestricted, and so is a singlet where that lowers it. Each species has the spin that is lowest in ωB97M-V, which is the main method. ωB97M(2) is a double hybrid.", "CCSD(T)": "On restricted Hartree–Fock orbitals, in x2c-TZVPPall, plus MP2's change on going to x2c-QZVPPall with added diffuse functions. Hf to Hg instead have cc-pwCVTZ-PP and cc-pwCVQZ-PP, with core potentials. The valence is correlated, with any shells just under it, and the rest is frozen. It isn't extrapolated to a complete basis.", "thermal_terms": "An ideal gas at 1 bar, of rigid rotors with PBE0-D3(BJ)'s unscaled harmonic vibrations. The entropy of modes under about 100 cm⁻¹ is damped by Grimme's formula. Only one conformer counts, so entropies and free energies of floppy molecules are rough. All the methods share these terms, and the spin–orbit shift.", "charges_and_bond_orders": "Intrinsic charges and spin populations come from the DFT code's own form of intrinsic atomic orbitals, and bond orders are Wiberg–Mayer indices in similar orbitals.", "spin_orbit_coupling": "Only degenerate radicals' first-order lowering is counted, from their PBE0 orbitals, or for a free atom from the DFT code's built-in PBE atom."}, "check_against_measurements": "This reaction counts as unchecked, as the check had too few cases like it. On 36 measured main-group bond enthalpies (nearly all to H, halogens or alkyls, and none of them to Ga or In), ωB97M-V is off by a mean of 10 kJ/mol (3.1%), and passes the marks that were set beforehand.", "check_of_the_search": "Of 139 random reactions that were searched again, with 2.5 times the effort and other random starts, 0 of 263 species and 2 of 32 saddles came out over 4 kJ/mol lower. The largest fall in a barrier was 41 kJ/mol (13%). The reaction enthalpies moved by a mean of 0.1 kJ/mol (0.04%). That leaves out 1 whose repeat hadn't ended.", "products_less_reactants": {"enthalpy_at_298_K_kJ_per_mol": {"ωB97M-V": 495.2, "PBE0-D3(BJ)": 454.5, "r²SCAN-D4": 441.1, "ωB97M(2)": 482.6, "CCSD(T)": 504.2}, "agreement": "The 5 values agree on its sign. They span 63 kJ/mol, or 13% of ωB97M-V's.", "its_parts_kJ_per_mol": {"ωB97M-V electronic energy": 506.3, "spin–orbit shift": 0.0, "PBE0-D3(BJ) zero-point energy": -12.1, "heating to 298 K": 1.0}, "PBE0-D3(BJ)_entropy_at_298_K_J_per_mol_K": 217, "ωB97M-V_Gibbs_energy_at_1_bar_kJ_per_mol": {"298 K": 430, "500 K": 384, "700 K": 337}, "D3(BJ)_dispersion's_part_of_PBE0's_value_kJ_per_mol": 21.5}, "the_broken_bond_in_PBE0-D3(BJ)": {"ligand": "dmae", "binds": "by 2 of its 2 possible donor atoms", "distances_Å": {"Mg–O": 1.881, "Mg–N": 2.178}, "sum_of_those_bonds'_orders": 0.35, "ligand's_intrinsic_charge_e": -0.82, "ligand's_Bader_charge_e": -0.86, "electronic_energy_to_part_the_unrelaxed_fragments_kJ_per_mol": 502, "their_relaxation_afterwards_kJ_per_mol": {"the rest": -2, "the ligand": -35}}, "ceilings_on_the_rate": {"method": "A rough ceiling, as no path was searched: the equilibrium constant, times the rate at which the two products would rejoin if every collision of hard spheres 5 Å across did so, and at most kT/h. A barrier to rejoining, a change of spin or the need to line up makes the real rate lower, perhaps by powers of ten. It's the forward rate alone, in the high-pressure limit, so a small molecule at a reactor's pressure can be far slower, and a surface far faster. The rates aren't checked against measurements, and an error of 10 kJ/mol changes one 8-fold at 300 °C. The methods share their entropies, whose error can be tenfold too, and isn't in the spread.", "200 °C": {"log10_of_the_rate_per_s": {"ωB97M-V": -33.3, "PBE0-D3(BJ)": -28.8, "r²SCAN-D4": -27.3, "ωB97M(2)": -31.9, "CCSD(T)": -34.3}, "spread_across_methods_in_powers_of_ten": 7.0, "in_ωB97M-V": {"set_by": "the products' parting", "ΔH_kJ_per_mol": 494, "log10_of_the_prefactor_of_exp(−ΔH/RT)_per_s": 21.2}}, "300 °C": {"log10_of_the_rate_per_s": {"ωB97M-V": -23.7, "PBE0-D3(BJ)": -20.0, "r²SCAN-D4": -18.8, "ωB97M(2)": -22.6, "CCSD(T)": -24.6}, "spread_across_methods_in_powers_of_ten": 5.7, "in_ωB97M-V": {"set_by": "the products' parting", "ΔH_kJ_per_mol": 493, "log10_of_the_prefactor_of_exp(−ΔH/RT)_per_s": 21.2}}, "400 °C": {"log10_of_the_rate_per_s": {"ωB97M-V": -17.0, "PBE0-D3(BJ)": -13.8, "r²SCAN-D4": -12.8, "ωB97M(2)": -16.0, "CCSD(T)": -17.7}, "spread_across_methods_in_powers_of_ten": 4.9, "in_ωB97M-V": {"set_by": "the products' parting", "ΔH_kJ_per_mol": 492, "log10_of_the_prefactor_of_exp(−ΔH/RT)_per_s": 21.1}}}, "species": [{"species": "Mg(dmae)2", "name": "bis(2-dimethylaminoethoxo)magnesium", "formula": "C8H20MgN2O2", "spin": "singlet", "starts_relaxed": {"by the learned potential": 32, "by DFT, until clearly higher": 3}, "in_PBE0-D3(BJ)": {"bonds_to_the_centre": [{"ligand": "dmae", "count": 2, "binds": "by 2 of its 2 possible donor atoms", "distances_Å": {"Mg–O": 1.881, "Mg–N": 2.178}, "sum_of_those_bonds'_orders": 0.35, "ligand's_intrinsic_charge_e": -0.82}], "angles_degrees": {"N–Mg–N": [121], "N–Mg–O": [85, 110], "O–Mg–O": [150]}, "centre's_charge_e": {"intrinsic": 1.64, "Bader": 1.73}, "dipole_moment_D": 4.44, "highest_filled_level_eV": -6.09, "orbital_gap_eV": 5.69, "zero_point_energy_kJ_per_mol": 759.6, "entropy_at_298_K_J_per_mol_K": 515, "strongest_harmonic_infrared_bands_[cm⁻¹,km/mol]": [[1165, 301], [2901, 239], [2944, 190], [2984, 134], [3003, 241]], "atoms_Å": "Mg 0.000 0.000 0.000; O 0.269 0.295 -1.838; C -0.815 0.026 -2.634; C -1.739 -1.018 -1.996; N -1.977 -0.705 -0.579; C -2.544 -1.834 0.142; C -2.834 0.467 -0.420; H -1.406 0.935 -2.858; H -0.524 -0.376 -3.620; H -1.237 -1.990 -2.023; H -2.691 -1.113 -2.541; H -1.897 -2.705 0.032; H -2.623 -1.587 1.201; H -3.542 -2.097 -0.234; H -2.904 0.723 0.637; H -2.407 1.316 -0.954; H -3.842 0.280 -0.815; O -0.049 0.666 1.759; C 0.840 0.084 2.625; C 1.199 -1.343 2.193; N 1.497 -1.391 0.753; C 2.770 -0.744 0.443; C 1.494 -2.750 0.240; H 0.439 0.007 3.651; H 1.773 0.670 2.725; H 2.035 -1.753 2.780; H 0.327 -1.985 2.354; H 2.905 -0.713 -0.639; H 2.771 0.278 0.822; H 3.612 -1.283 0.898; H 1.634 -2.733 -0.842; H 2.293 -3.357 0.688; H 0.539 -3.228 0.463"}}, {"species": "Mg(dmae)", "name": "(2-dimethylaminoethoxo)magnesium", "formula": "C4H10MgNO", "spin": "doublet", "⟨S²⟩_in_ωB97M-V": 0.751, "starts_relaxed": {"by the learned potential": 24, "by DFT, until clearly higher": 1}, "in_PBE0-D3(BJ)": {"bonds_to_the_centre": [{"ligand": "dmae", "count": 1, "binds": "by 2 of its 2 possible donor atoms", "distances_Å": {"Mg–O": 1.871, "Mg–N": 2.247}, "sum_of_those_bonds'_orders": 0.34, "ligand's_intrinsic_charge_e": -0.89}], "angles_degrees": {"N–Mg–O": [84]}, "centre's_charge_e": {"intrinsic": 0.89, "Bader": 0.91}, "centre's_intrinsic_spin_population": 0.87, "dipole_moment_D": 4.45, "highest_filled_level_eV": -4.35, "orbital_gap_eV": 2.83, "zero_point_energy_kJ_per_mol": 379.2, "entropy_at_298_K_J_per_mol_K": 377, "strongest_harmonic_infrared_bands_[cm⁻¹,km/mol]": [[1163, 126], [2917, 94], [2960, 76], [2988, 68], [3006, 112]], "atoms_Å": "Mg 0.000 0.000 0.000; O 0.831 0.766 -1.491; C 2.195 0.921 -1.435; C 2.703 0.914 0.008; N 2.100 -0.190 0.774; C 2.607 -1.482 0.323; C 2.335 -0.031 2.202; H 2.524 1.874 -1.880; H 2.723 0.136 -2.006; H 2.388 1.842 0.494; H 3.801 0.860 0.056; H 2.395 -1.617 -0.738; H 2.121 -2.282 0.882; H 3.692 -1.558 0.474; H 3.406 -0.060 2.440; H 1.834 -0.829 2.750; H 1.932 0.925 2.538"}}, {"species": "dmae", "name": "2-dimethylaminoethoxyl radical", "formula": "C4H10NO", "smiles": "CN(C)CC[O]", "spin": "doublet", "⟨S²⟩_in_ωB97M-V": 0.758}], "run_times": ["search over shapes, conformers and spins, with the learned potential OrbMol-v2, 3 runs (16 to 33 atoms): 62 to 391 s each on 4 vCPUs (AMD EPYC).", "PBE0-D3(BJ) relaxations and vibrations, in the DFT code (33 atoms): 357 s on 16 vCPUs (AMD EPYC).", "single points in four functionals, with PBE0's charges and bond orders, in the DFT code (33 atoms): 231 s on 16 vCPUs (AMD EPYC).", "PBE0-D3(BJ) relaxations and vibrations, in the DFT code (17 atoms): 142 s on 8 vCPUs (AMD EPYC).", "single points in four functionals, with PBE0's charges and bond orders, in the DFT code (17 atoms): 88 s on 8 vCPUs (AMD EPYC).", "PBE0-D3(BJ) relaxations and vibrations, in the DFT code (16 atoms): 90 s on 4 vCPUs (AMD EPYC).", "single points in four functionals, with PBE0's charges and bond orders, in the DFT code (16 atoms): 119 s on 4 vCPUs (AMD EPYC).", "CCSD(T) in a triple-zeta basis, and MP2 in a quadruple-zeta one, in the DFT code (33 atoms): 51 s on one H200.", "CCSD(T) in a triple-zeta basis, and MP2 in a quadruple-zeta one, in the DFT code, 2 runs (16 to 17 atoms): 837 to 1,856 s each on 16 vCPUs (AMD EPYC, Intel Xeon).", "PBE0-D3(BJ) single points of the two unrelaxed fragments, in the DFT code (16 atoms): 19 s on 8 vCPUs (Intel Xeon)."]}